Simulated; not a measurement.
{"formula": "Gd2AgSi3", "space_group": "Imm2", "property": "Mössbauer parameters", "of": {"nucleus": "155Gd"}, "method": {"name": "r²SCAN", "program": "dft", "known_error": "In our tests its isomer shifts missed 17 measured ones by 0.02 mm/s on average, of a range of 0.7."}, "notes": ["The parameters are for atoms at rest. Velocities are for the γ ray of 86.5 keV. The coupling is eQVzz, for the ground level's tabulated quadrupole moment Q of +1270 mb (Stone, IAEA, INDC(NDS)-0833, 2021). A site's number counts its element's sites in the structure's order.", "The isomer shift is against a source in SmPd₃, from the density at the nucleus by a straight line that is fitted to the measured shifts of 17 sites. Thirteen of those sites are in closely related silicides, and none is in an oxide. In our tests on three metals, Vzz was 0.4 to 1.6 times the measured one.", "Spin–orbit coupling is left out, which can move the gradients at and beside Gd. In our tests it moved some heavy elements' by next to nothing, and Bi's in Bi₂Se₃ by over half.", "The gradients are those of the magnetic state, whose order, uneven filling of the orbitals or slight distortion can give a site a gradient or an asymmetry that the structure's symmetry forbids.", "The remaining notes are on the crystal's structure and ground state.", "r²SCAN can choose the wrong magnetic order in a metal."], "structure": {"cell": {"a": 4, "b": 4.237, "c": 14.332}, "sites": [["Gd", "2a", 0, 0, 0], ["Gd", "2b", 0, 0.5, 0.2672], ["Ag", "2a", 0, 0, 0.5953], ["Si", "2a", 0, 0, 0.4264], ["Si", "2b", 0, 0.5, 0.678], ["Si", "2b", 0, 0.5, 0.8391]], "relaxed_in": "r²SCAN", "starting_structure": "a calculated one, made by putting other elements into a structure from the Materials Project or the Crystallography Open Database and relaxing it with the learned potential PET-OMat"}, "values": {"sites": {"Gd1": {"isomer_shift_mm_per_s": 0.6, "quadrupole_coupling_mm_per_s": 1.35, "Vzz_1e21_V_per_m2": 3.08, "asymmetry": 0.04, "Vzz_axis": "along c"}, "Gd2": {"isomer_shift_mm_per_s": 0.6, "quadrupole_coupling_mm_per_s": 0.86, "Vzz_1e21_V_per_m2": 1.96, "asymmetry": 0.4, "Vzz_axis": "along b"}}, "mean_isomer_shift_mm_per_s": 0.6}, "ground_state": {"method": "r²SCAN", "program": "dft", "energy_above_hull_meV_per_atom": 0, "magnetic_order": "antiferromagnetic"}, "notes_on_the_results": {"notes": ["No hyperfine field is given, since in our tests at Eu and Gd its contact part was 3 to 8 times the whole measured field."]}, "run_times": {"this_property": ["r²SCAN single point with electric field gradients, 2 runs (12 atoms, spin-polarised): 16 s (396 k-points) and 71 s (792 k-points) on 16 vCPUs."]}}